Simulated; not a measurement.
{"formula": "BaMg5Sb4", "space_group": "P-3m1", "property": "band gap", "method": {"name": "HSE06, without phonons or spin–orbit coupling, but for the values that name the coupling", "program": "dft"}, "notes": ["The change that spin–orbit coupling makes to the gap is from HSE06 made self-consistent with it.", "In our tests on 16 gaps under 4 eV, HSE06 with the coupling was 0.2 eV narrower than measured on average, and it can be 1 eV narrower in an ionic crystal."], "structure": {"cell": {"a": 4.663, "c": 15.387}, "sites": [["Ba", "1a", 0, 0, 0], ["Mg", "1b", 0, 0, 0.5], ["Mg", "2d", "1/3", "2/3", 0.2043], ["Mg", "2d", "1/3", "2/3", 0.6673], ["Sb", "2d", "1/3", "2/3", 0.394], ["Sb", "2d", "1/3", "2/3", 0.8554]], "relaxed_in": "r²SCAN+rVV10", "starting_structure": "a calculated one, made by putting other elements into a structure from the Materials Project or the Crystallography Open Database and relaxing it with the learned potential PET-OMat"}, "values": {"band_gap_eV": 0.81, "gap_type": "indirect", "valence_top_at": "Γ", "conduction_bottom_at": "M", "least_direct_gap_eV": 1.71, "least_direct_gap_at": "Γ", "band_gap_with_spin_orbit_eV": 0.64, "least_direct_gap_with_spin_orbit_eV": 1.54}, "ground_state": {"method": "r²SCAN+rVV10", "program": "dft", "energy_above_hull_meV_per_atom": 12, "band_gap_eV": 0.71, "band_gap_with_spin_orbit_eV": 0.57, "magnetic_order": "none"}, "notes_on_the_results": {"on_the_method": {"known_error": "In our tests on 27 semiconductors to which it gave under 1 eV, HSE06 missed the measured gap by 0.2 eV on average."}}, "run_times": {"this_property": ["HSE06 single point with band energies (10 atoms, 72 k-points, bands at 1 k-point): 65 s on 16 vCPUs (Intel Xeon).", "HSE06 single point (10 atoms, 36 k-points): 51 s on 16 vCPUs (Intel Xeon).", "HSE06+SOC single point (10 atoms, 36 k-points): 1.7 min on 16 vCPUs (AMD EPYC).", "Together these used 59 vCPU-minutes."]}}